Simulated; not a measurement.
{"property": "core-level binding energies and their shifts (XPS)", "surface": "hydroxylated monoclinic HfO₂(-111), with 2.3 terminal OH and 2.3 bridging OH per nm²", "species": "HF (hydrogen fluoride), after a reaction on the surface. It is split into F (bonded to the surface's Hf) and H (bonded to the surface's O). Within the adsorbate 1 F–H bond opened. Within the slab 1 Hf–O bond opened and 1 Hf–O bond formed.", "structure_from": "r²SCAN+rVV10 in our DFT code relaxed it, after a search with a learned potential. That search was for the whole adsorbate and met this product on the way, so other products may lie lower, and the barrier to it wasn't calculated. In that functional it lies at -1.87 eV from the clean slab and the free adsorbate.", "series": ["Core levels of the products of the adsorption of the hydrides of C, N, O and F on hydroxylated monoclinic HfO₂(-111), with 2.3 terminal OH and 2.3 bridging OH per nm², changing the element", "Core levels of the products of the adsorption of the hydrogen halides on hydroxylated monoclinic HfO₂(-111), with 2.3 terminal OH and 2.3 bridging OH per nm², changing the halogen", "Core levels of the products of the adsorption of fluorinating gases on hydroxylated monoclinic HfO₂(-111), with 2.3 terminal OH and 2.3 bridging OH per nm², changing the gas", "Core levels of the products of the adsorption of HF on hydroxylated crystalline oxides, changing the oxide", "Core levels of the products of the adsorption of HF on hydroxylated HfO₂, changing its form and face", "Core levels of the products of the adsorption of HF on the metals, nitrides and oxides that meet in selective deposition, changing the surface", "Core levels of the products of the adsorption of HF on monoclinic HfO₂(-111), changing how the surface is ended"], "slab": "The slab was cut from the bulk crystal, with 3 trilayers, of which the lowest is held. Water was split on it, at places that were sought with the learned potential PET-MAD and ranked in r²SCAN+rVV10. Its back has the same ending, which is held too. Here its cell has 13 H, 78 O, 36 Hf and F in all, on 1.31 nm², which makes 0.76 of the added species per nm². A terminal OH can lean over to bridge two Hf at almost no change of energy, so an adsorbate can move it. On the like face of ZrO₂ every OH is bridging.", "definition": "A binding energy is the energy that takes one electron out of that atom's core shell, with the other electrons relaxed and the nuclei held, as in the main line of an X-ray photoelectron spectrum (XPS). It counts from the clean face's vacuum level, with the substrate's own lines held where they are on the clean face, as spectra are aligned in practice. A measured spectrum counts from the sample's Fermi level, and so lies several eV lower, so it's the distances between the lines here, the substrate's included, that compare with one. A shift is this line less the other, so that a positive one is a higher binding energy. Its initial-state part is the change in the depth of the shell's Kohn–Sham level without a hole, and its final-state part is the rest, which is negative where the hole is better screened. Satellites, multiplets and vibrations are left out.", "method": "Plane-wave PAW DFT in VASP 6.6.1, in r²SCAN, HSE06 and PBEsol, all on that one structure, with a cutoff of 450 eV, real-space projectors, Gaussian smearing of 0.05 eV, the Γ point, and the Coulomb kernel cut off across the vacuum. The PAW files are H, O, Hf_sv_GW and F. Each energy is the difference of two self-consistent total energies, with and without the hole (ΔSCF). The hole is spherical and has no spin, and the rest of the core is frozen. The runs have no spin. The electron leaves the slab. Our own classical correction turns the thin slab, with a hole in every cell, into a thick solid with one hole. It treats the hole as a charge in a layered dielectric (after Komsa and Pasquarello, Phys. Rev. Lett. 110, 095505, 2013), whose permittivity is the slab's own answer to a field in r²SCAN. With a hole the bands' fillings are held, with few or no empty bands, so VASP's warnings of too few bands and of their order are expected. The energy is minimised until a step gains under 3 meV, or for at most 16 steps (twice, if those still gain over 30), in PBEsol from the ground state's orbitals, and then in each other functional from the last one's. That aims at the state which grows out of the ground state, though where the hole pulls an empty level down, electrons can drift into it. Charges are Bader's, from critic2, and count the hole's own. They're only a rough guide to a shift, since a hole makes its atom's basin swell, and the border between two atoms of one element moves easily. So a species' gain of Bader electrons overstates what the hole draws from the slab, most of all where its atom is bonded to the surface. A bond here is a distance within about 0.4 Å of the sum of two covalent radii.", "scale": "The calculation gives only differences, so each functional is made to match one measured line of each element, which no shift depends on: F 1s at 694.31 eV in HF gas (as given by Beach, 1985); Hf 4f7/2 at 14.2 eV from the Fermi level in hafnium (as given by the X-Ray Data Booklet), with HSE06 made to match r²SCAN on HfCl4 gas instead; O 1s at 539.9 eV in H2O gas (as given by Ozaki et al., 2016). ", "known_errors": "Our lab check was on OH, water and small molecules on oxides, half of them on TiO₂. r²SCAN missed 14 measured shifts between two lines of one element in one sample by 0.30 eV on average, or 11% of their mean size (HSE06 by 0.31 eV and PBEsol by 0.29 eV), and by 1.1 at most, and had the right sign in 14 of the 14 of 0.2 eV or more. It missed 4 distances between lines of unlike elements by 0.34 eV on average, or 0.16% (HSE06 by 0.26 eV and PBEsol by 0.53 eV), and by 0.5 at most. That met our own marks. It had no case like this one, with such a species on this sort of substrate, so these values' errors may be larger. A transition metal's own line in a compound is less sure: r²SCAN missed 6 measured shifts of Ti, Cr, Fe and Co between gases by 0.45 eV on average, or 18% (HSE06 by 0.30 eV). The scale of Hf is set in a metallic crystal, and carries over to other materials less well. On such scales r²SCAN's binding energies of gases were off from measurements by -0.1 to +0.1 eV for Sn, -1.2 to -0.3 eV for Ti, -1.1 to -0.3 eV for Cr, +0.3 to +0.4 eV for Fe and +0.2 to +0.9 eV for Co (at most 0.3%), and no other element was tested. A distance between such a line and another element's has that error too, and shifts between like compounds should be surer. On the molecules by which we chose the PAW files, r²SCAN's shifts differed on average from those of all-electron PySCF, whose whole core relaxes, by 0.03 eV for F (3%; 8 molecules; 0.01 eV in the final-state part alone), 0.04 eV for Hf (2%; 3 molecules; 0.25 eV in the final-state part alone) and 0.03 eV for O (2%; 8 molecules; 0.05 eV in the final-state part alone). In tests on a few insulators and semiconductors, a line moved by 0.03 eV on average and 0.16 at most with the holes twice as far apart, at the same coverage (21 holes, in PBEsol); by 0.03 eV on average and 0.10 at most with a thicker slab (9 holes, in PBEsol); by 0.01 eV on average and 0.08 at most with a finer k-mesh (15 holes, in PBEsol); by 0.03 eV on average and 0.13 at most with a cutoff of 600 eV and exact projectors (9 holes, in r²SCAN). Between our thin slabs of one compound, the distance of the substrate's own lines from each other varies by up to about 0.4 eV (0.7 in SrTiO₃). No shift of a surface species from a free molecule was checked against measurements, and such a one also has the error of the face's vacuum level. The lines are for this coverage, and include the field of the species in the other cells. In three PBEsol tests outside metals, a quarter of the coverage moved a line by 0.14 to 0.37 eV, or 14 to 27% of the species' change to the vacuum level. A line also depends on its structure: bonds 0.02 Å shorter moved one molecule's Hf 4f by 0.22 eV.", "substrate": {"about": "Its own lines are of a hole on one atom near the clean slab's middle, which is only 5 Å under its outermost atoms, moved by their initial-state shifts to the mean of that element's atoms there.", "binding_energy_eV": {"Hf 4f7/2": {"r²SCAN": 21.33, "HSE06": 21.31, "PBEsol": 20.97}, "O 1s": {"r²SCAN": 535.2, "HSE06": 535.2, "PBEsol": 535.35}}, "standard_deviation_of_those_atoms'_levels_in_r²SCAN_eV": {"Hf": 0.05, "O": 0.21}, "electronic_permittivity_in_the_slab's_middle_in_r²SCAN": 4.5, "change_of_the_vacuum_level_from_the_clean_face's_in_r²SCAN_eV": -0.1}, "lines": [{"line": "F 1s", "atom": "F1", "which_is": "F, bonded to Hf of the surface", "atoms_like_it_with_itself": 1, "bond_lengths_ang": {"surface Hf": [2.02]}, "hydrogen_bonds": ["accepted from O, 1.74 Å from the H"], "height_over_the_clean_face's_outermost_heavy_atom_ang": 0.0, "binding_energy_eV": {"r²SCAN": 689.46, "HSE06": 689.39, "PBEsol": 689.49}, "shifts": [{"from": "free HF's F bonded to H", "eV": {"r²SCAN": -4.84, "HSE06": -4.92, "PBEsol": -4.82}, "initial-state_part_in_r²SCAN_eV": -1.2, "final-state_part_in_r²SCAN_eV": -3.64}], "in_r²SCAN": {"bader_charge_without_and_with_the_hole_e": [-0.77, 0.0], "species'_gain_of_bader_electrons_with_the_hole": 0.23, "correction_for_the_hole's_images_already_included_eV": 2.43}}, {"line": "Hf 4f7/2", "atom": "Hf2", "which_is": "surface Hf bonded to 6 O, and to F of the species", "atoms_like_it_with_itself": 1, "bond_lengths_ang": {"O": [2.07, 2.13, 2.16, 2.16, 2.17, 2.25], "species F": [2.02]}, "height_over_the_clean_face's_outermost_heavy_atom_ang": -2.0, "binding_energy_eV": {"r²SCAN": 21.47, "HSE06": 21.47, "PBEsol": 21.11}, "shifts": [{"from": "the substrate's own line", "eV": {"r²SCAN": 0.15, "HSE06": 0.16, "PBEsol": 0.14}, "initial-state_part_in_r²SCAN_eV": -0.04, "final-state_part_in_r²SCAN_eV": 0.19}], "in_r²SCAN": {"bader_charge_without_and_with_the_hole_e": [2.67, 2.83], "correction_for_the_hole's_images_already_included_eV": 2.22}}, {"line": "O 1s", "atom": "O3", "which_is": "surface O bonded to 2 H and Hf", "atoms_like_it_with_itself": 1, "bond_lengths_ang": {"H": [0.97, 0.98], "Hf": [2.27]}, "hydrogen_bonds": ["donated to F, 1.74 Å from the H"], "height_over_the_clean_face's_outermost_heavy_atom_ang": 0.5, "binding_energy_eV": {"r²SCAN": 539.12, "HSE06": 539.13, "PBEsol": 538.99}, "shifts": [{"from": "the substrate's own line", "eV": {"r²SCAN": 3.91, "HSE06": 3.93, "PBEsol": 3.64}, "initial-state_part_in_r²SCAN_eV": 1.86, "final-state_part_in_r²SCAN_eV": 2.05}], "in_r²SCAN": {"bader_charge_without_and_with_the_hole_e": [-1.33, null], "correction_for_the_hole's_images_already_included_eV": 2.53}}, {"line": "Hf 4f7/2", "atom": "Hf4", "which_is": "surface Hf bonded to 7 O", "atoms_like_it_with_itself": 1, "bond_lengths_ang": {"O": "2.05 to 2.27"}, "height_over_the_clean_face's_outermost_heavy_atom_ang": -1.6, "binding_energy_eV": {"r²SCAN": 21.63, "HSE06": 21.63, "PBEsol": 21.26}, "shifts": [{"from": "the substrate's own line", "eV": {"r²SCAN": 0.3, "HSE06": 0.32, "PBEsol": 0.29}, "initial-state_part_in_r²SCAN_eV": 0.12, "final-state_part_in_r²SCAN_eV": 0.18}], "in_r²SCAN": {"bader_charge_without_and_with_the_hole_e": [2.69, 2.84], "correction_for_the_hole's_images_already_included_eV": 2.25}}], "agreement_of_the_functionals": {"shifts_whose_sign_they_agree_on": 4, "shifts_whose_sign_they_disagree_on": 0, "their_mean_span": "0.11 eV, or 5% of the shifts' mean size"}, "clean_face's_top_atoms'_binding_energies_in_r²SCAN_eV": ["O bonded to H and Hf, 0.0 Å deep: 535.96", "Hf bonded to 7 O, 1.9 Å deep: 21.28", "Hf bonded to 7 O, 2.2 Å deep: 21.59", "O bonded to H and 2 Hf, 0.6 Å deep: 536.22", "O bonded to 3 Hf, 1.3 Å deep: 534.75", "O bonded to 3 Hf, 1.2 Å deep: 535.15", "Hf bonded to 6 O, 1.9 Å deep: 21.52", "O bonded to 4 Hf, 2.8 Å deep: 535.51", "O bonded to 3 Hf, 2.0 Å deep: 534.75", "O bonded to 3 Hf, 1.7 Å deep: 535.11", "O bonded to 3 Hf, 3.2 Å deep: 535.19"], "structure": {"about": "In Å, with z along the outward normal. The atoms with lines are numbered, and the rest of the species and the slab's nearest atoms follow.", "cell_ang": [[11.87, 0.0, 0.0], [-4.945, 11.033, 0.0], [0.0, 0.0, 22.0]], "atoms": ["F1 0.00 0.00 0.00", "Hf2 0.12 0.22 -2.00", "O3 2.08 1.62 0.43", "Hf4 3.09 1.76 -1.60", "H 1.63 2.44 0.65", "H 1.41 0.89 0.49", "O 4.34 3.35 -1.97", "O 4.08 0.82 -3.14", "O -1.88 -0.33 -1.93", "O 0.48 -1.76 -2.67", "O 1.32 1.84 -2.81", "O 4.83 0.97 -0.65", "O -0.99 2.06 -1.79", "O 2.16 -0.23 -1.49", "O -0.27 0.24 -4.22", "O 2.00 3.72 -1.18", "H -0.97 -2.07 -0.14", "H 5.33 1.70 -0.21", "O -1.49 -2.72 -0.63", "Hf 5.82 -0.04 -2.24", "Hf -3.00 1.49 -1.94", "Hf 0.85 -1.61 -4.76", "Hf 0.23 3.66 -2.26", "Hf 3.26 5.19 -1.95", "Hf 2.59 -2.21 -1.95", "Hf 1.01 1.78 -5.00", "O 2.98 2.37 -5.14"]}, "run_times": ["the ground state of a slab in VASP, in PBEsol and then r²SCAN and then HSE06, with its answer to a field (128 atoms): 2,970 s on 16 vCPUs (AMD EPYC).", "a core hole of a slab in VASP, in PBEsol and then r²SCAN and then HSE06, 4 runs (128 atoms): 1,490 to 2,749 s each on 16 vCPUs (AMD EPYC, Intel Xeon)."]}